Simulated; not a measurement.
{"formula": "YTiO3", "space_group": "Pnma", "property": "a calculation that gave no result", "of": "the optical frequencies, with the atoms that move in each", "method": {"name": "lattice dynamics at Γ, starting from the crystal as relaxed in vdW-DF2", "program": "VASP 6.6.1", "in_general": "The harmonic frequencies at the zone centre of the primitive cell are calculated in the ground state's own method and magnetic order, for a metal or an insulator. They leave out the longitudinal shift, anharmonicity and the rest of the zone, so they can't show that a crystal is stable. Against 15 or more crystals' measurements, r²SCAN's and HSE06's highest frequency was typically 2 or 3% off, more if soft. Our DFT code gives the force constants, or VASP the forces on displaced atoms, from which our own scripts take them. The scripts impose the crystal's symmetry and the acoustic sum rule, and find the modes."}, "notes": ["Its times may leave out other runs that it had begun."], "structure": {"cell": {"a": 5.795, "b": 7.801, "c": 5.424}, "sites": [["Y", "4c", 0.0704, 0.25, 0.4792], ["Ti", "4a", 0, 0, 0], ["O", "4c", 0.4531, 0.25, 0.6227], ["O", "8d", 0.1949, 0.5586, 0.6902]], "relaxed_in": "vdW-DF2", "starting_structure": "a measured one from the Crystallography Open Database"}, "notes_on_the_results": {"notes": ["It was stopped before it finished."]}, "run_times": {"this_calculation": ["VASP, vdW-DF2 forces in one displaced cell for Γ phonons, unfinished (20 atoms, 392 k-points, spin-polarised): 4.0 h on 16 vCPUs (AMD EPYC)."]}}